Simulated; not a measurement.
{"formula": "WPd6Ga", "space_group": "P4/mmm", "property": "relaxed structure and formation energy", "method": {"name": "r²SCAN", "program": "dft", "known_error": "On alloys and other crystals with few anions or none in our tests, it missed measured formation enthalpies by 0.05 eV per atom and volumes by 1.5% on average. Its competing phases and elements may have used any of our builds. Put on one zero, their energies agreed within 0.13 meV per atom in nine of ten, but about one magnetic run in fifty ended in another state."}, "notes": ["A learned potential took the relaxation's first steps, and DFT finished it. No distortion of lower symmetry was looked for, except any that an order of spins or orbitals brings, so the crystal may be unstable against one.", "The values with spin–orbit coupling rest on a further run, with no atom moved and the spins started along c. All the others leave it out.", "The hull is built from a list of measured and predicted phases of these elements, in the same method. Most of those were relaxed by a learned potential and then loosely by DFT, which in a few left the potential's cell as it was.", "In our tests the cohesive energies of 22 transition metals missed by 0.4 eV per atom on average, and a compound carries its elements' errors in proportion.", "The states at the Fermi level are averaged over about 0.1 eV.", "A label such as Pd1 counts that element's sites, in the structure's order.", "The formation energy is relative to bcc W, fcc Pd (ferromagnetic in r²SCAN, unlike the real metal; the moments lower that metal by about 10 meV per Pd atom) and α-Ga.", "Our list of phases has no other structure of this formula, so none was compared."], "caution": "Some of these results are doubtful; see the notes after them.", "structure": {"cell": {"a": 3.886, "c": 7.825}, "sites": [["W", "1a", 0, 0, 0], ["Pd", "1c", 0.5, 0.5, 0], ["Pd", "1d", 0.5, 0.5, 0.5], ["Pd", "4i", 0, 0.5, 0.2444], ["Ga", "1b", 0, 0, 0.5]], "relaxed_in": "r²SCAN", "before_relaxation": {"source": "a calculated one from the Alexandria database", "space_group": "P4/mmm", "cell": {"a": 3.929, "c": 7.873}, "sites": [["W", "1a", 0, 0, 0], ["Pd", "1c", 0.5, 0.5, 0], ["Pd", "1d", 0.5, 0.5, 0.5], ["Pd", "4i", 0, 0.5, 0.2441], ["Ga", "1b", 0, 0, 0.5]]}}, "values": {"formation_energy_eV_per_atom": -0.233, "energy_above_hull_meV_per_atom": 69, "cohesive_energy_eV_per_atom": 4.66, "band_gap_eV": 0.0, "states_at_fermi_level_per_eV_per_atom": 0.51, "unenhanced_sommerfeld_coefficient_mJ_per_K2_per_mol_of_atoms": 1.21, "density_g_per_cm3": 12.54, "volume_Å3_per_atom": 14.77, "magnetic_order": "ferromagnetic", "kind_of_order_is_decided_in_this_method": false, "net_moment_μB_per_formula_unit": 0.68, "formation_energy_with_spin_orbit_eV_per_atom": -0.231, "band_gap_with_spin_orbit_eV": 0.0, "dimensions_of_bonding": 3, "is_polar": false, "nearest_neighbours_Å": {"Pd–Pd": 2.73, "W–Pd": 2.73, "Pd–Ga": 2.75}, "neighbours": {"W": "12 Pd (8 at 2.73 and 4 at 2.75 Å) [cuboctahedron]", "Pd1": "8 Pd at 2.73 Å and 4 W at 2.75 Å [cuboctahedron]", "Pd2": "4 Ga at 2.75 Å and 8 Pd at 2.79 Å [cuboctahedron]", "Pd3": "2 W at 2.73 Å, 8 Pd (2 at 2.73, 4 at 2.75 and 2 at 2.79 Å) and 2 Ga at 2.79 Å [cuboctahedron]", "Ga": "12 Pd (4 at 2.75 and 8 at 2.79 Å) [cuboctahedron]"}, "shortest_distances_of_other_pairs_Å": {"W–W": 3.89, "Ga–Ga": 3.89, "W–Ga": 3.91}, "lowest_mixture_of_other_formulas": [{"formula": "WPd8", "space_group": "I4/mmm", "share_of_atoms": 0.478, "formation_energy_eV_per_atom": -0.107, "structure_is_from": "Alexandria"}, {"formula": "Pd13Ga5", "space_group": "C2/m", "share_of_atoms": 0.45, "formation_energy_eV_per_atom": -0.558, "structure_is_from": "the Materials Project"}, {"formula": "W", "share_of_atoms": 0.072}], "energy_above_that_mixture_meV_per_atom": 69}, "notes_on_the_results": {"notes": ["The magnetic order is undecided, since the lowest states are too close to rank with confidence. DFT often gives a metal weak moments that the real one lacks, so this one's may not be real.", "Its states at the Fermi level have no value with spin–orbit coupling, since the ground state and the further runs with it and without it don't all have the same net moment, which may or may not be the coupling's doing.", "The moments vanish in a run with spin–orbit coupling, so the magnetic order that is given may exist only without it."]}, "run_times": {"relaxation_and_ground_state": ["The learned potential PET-MAD, first guess at the structure, which DFT may not use (8 atoms): 12 s on 4 vCPUs (AMD EPYC).", "r²SCAN single point, 12 runs: from 8 s (8 atoms, 384 k-points, light settings) to 41 s (16 atoms, 200 k-points, spin-polarised, light settings) on 4 vCPUs (AMD EPYC), summing to 4.7 min.", "r²SCAN single point (16 atoms, 392 k-points, spin-polarised): 31 s on 16 vCPUs (AMD EPYC).", "r²SCAN relaxation (8 atoms, 294 k-points, spin-polarised, 5 steps): 14 s on 16 vCPUs (AMD EPYC).", "r²SCAN single point, 3 runs (spin-polarised, light settings): from 28 s (16 atoms, 192 k-points) to 3.8 min (32 atoms, 216 k-points) on 16 vCPUs (AMD EPYC), summing to 4.9 min.", "r²SCAN single point with band energies (8 atoms, 784 k-points, bands at 175 k-points, spin-polarised): 16 s on 16 vCPUs (AMD EPYC).", "r²SCAN single point with density of states (8 atoms, 144 k-points, 1,152-point k-mesh for the density of states, spin-polarised): 25 s on 4 vCPUs (AMD EPYC).", "r²SCAN+SOC single point with density of states, 2 runs (8 atoms, 144 k-points, 1,152-point k-mesh for the density of states): 24 to 27 s each on 16 vCPUs (AMD EPYC).", "r²SCAN+SOC single point with density of states (8 atoms, 144 k-points, 1,152-point k-mesh for the density of states): 3.5 min on 16 vCPUs (AMD EPYC).", "Together these used 3.1 vCPU-hours."]}}